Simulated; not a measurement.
{"formula": "ThO2", "space_group": "Fm-3m", "property": "the elastic constants, and the bulk, shear and Young's moduli", "method": {"name": "small strains, starting from the crystal as relaxed in vdW-DF2", "program": "VASP 6.6.1", "run_in": "vdW-DF2", "as_run": ["VASP strained the relaxed crystal, in vdW-DF2."], "in_general": "The cell is strained slightly along each independent direction, its atoms are relaxed, and the elastic constants are read from the stresses, in the ground state's own method and magnetic order. The moduli are Hill's means for a dense polycrystal at 0 K. They say how a perfect crystal gives at first, and nothing of when it yields or breaks. Our DFT code, VASP or ABINIT gives the forces and stresses, and our own scripts fit the constants to them. Outside our DFT code they also relax the atoms, and they correct VASP's stress for its cutoff."}, "notes": ["VASP strained the relaxed crystal, in vdW-DF2."], "values": {"bulk_modulus_in_GPa": 171, "shear_modulus_in_GPa": 80, "Young's_modulus_in_GPa": 208}, "structure": {"cell": {"a": 5.73}, "sites": [["Th", "4a", 0, 0, 0], ["O", "8c", 0.25, 0.25, 0.25]], "relaxed_in": "vdW-DF2", "starting_structure": "a measured one from the Crystallography Open Database"}, "notes_on_the_results": {"notes": ["Elastic constants in GPa (atoms relaxed under strains of about 1%): C₁₁ = 324, C₁₂ = 94.3, C₄₄ = 63.0.", "A polycrystal, by Hill's mean: bulk modulus 171 GPa, shear modulus 80.3 GPa, Young's modulus 208 GPa, Poisson's ratio 0.30."]}, "run_times": {"this_calculation": ["The learned potential PET-OMat, finite-difference Hessian to precondition DFT's relaxation, 2 runs (3 atoms): 8 to 10 s each on 4 vCPUs (Intel Xeon).", "VASP, vdW-DF2 relaxation in a fixed cell for the elastic constants, 2 runs (3 atoms, 7×7×7 k-mesh, 3 steps): 50 to 65 s each on 16 vCPUs.", "Together these used 32 vCPU-minutes."]}}